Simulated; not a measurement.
{"series": "On fluorides and fluorinated surfaces, a metal atom takes 3 CF₃COO in exchange for the surface's halide", "what_changes": "the surface", "about": "These values are gathered from the members' own records, and the series may have further members that aren't given here. A pair of members is compared in the methods that have both. The methods disagree on it if two put it in opposite orders, each by more than any stated margin, and it's otherwise too close to tell if one is within that margin. Signs are counted likewise. A percentage is null where the mean size is within the margin. Agreement between methods doesn't show that they're right.", "quantities": [{"quantity": "the energy to take up the last ligand from its acid, in eV", "methods_and_checks": ["A model of a step in thermal atomic layer etching. Materials and reagents are varied systematically, so this pair needn't be a known or workable etch. Each value is the energy of its equation's right side less the left, so a large positive one is a very unfavourable step. What isn't in square brackets is a gas. Each gas is the one written molecule, though some would condense or form dimers, as those of Al and Ga do strongly. Plane-wave PAW DFT, with no zero-point terms. Learned potentials proposed the structures, r²SCAN+rVV10 converged them, and any other method is a single point on those. RPBE has no dispersion term, so can put a state that dispersion binds, as it does a large adsorbed molecule, far too high. This sort missed our check against the temperatures at which chlorosilanes and TiCl₄ begin to etch fluoride powders, which tests only an order. Over 17 cases, the energy of an atom's whole removal from one flat face in r²SCAN+rVV10 put 28 of 38 like pairs (74%) in the measured order, where the mark was 75% and chance gives 50%. Those cases rest on seven slabs, and no other ligand or sort of surface was tested. With two or more ligands on the atom, one search alone can miss a far lower form. "], "members": [{"member": "GaF₃(01-12) at its fivefold site", "note": "[Ga with 2 CF₃COO] + CF₃COOH → [Ga with 3 CF₃COO] + HF. With 3 CF₃COO, 1 of the surface's own F has gone to a new site, and that state's energy includes this, on which the methods can differ much. By a learned potential, the surface with 3 CF₃COO on its Ga atom and 3 F fewer is metastable by about 1.7 eV.", "r²SCAN+rVV10": 0.52, "HSE06-D3(BJ)": 0.84, "rev-vdW-DF2": 0.71, "RPBE": 1.75, "ωB97M-V": 0.53}, {"member": "HfF₄(100)", "note": "[Hf with 2 CF₃COO] + CF₃COOH → [Hf with 3 CF₃COO] + HF.", "r²SCAN+rVV10": -0.39, "HSE06-D3(BJ)": -0.32, "rev-vdW-DF2": -0.26, "RPBE": 0.4, "ωB97M-V": -0.49}, {"member": "InF₃(01-12)", "note": "[In with 2 CF₃COO] + CF₃COOH → [In with 3 CF₃COO] + HF. By a learned potential, the surface with 3 CF₃COO on its In atom and 3 F fewer is metastable by about 1.0 eV.", "r²SCAN+rVV10": 0.27, "HSE06-D3(BJ)": 0.56, "RPBE": 1.5, "ωB97M-V": 0.26}, {"member": "LaF₃(0001)", "note": "[La with 2 CF₃COO] + CF₃COOH → [La with 3 CF₃COO] + HF.", "r²SCAN+rVV10": -0.31, "HSE06-D3(BJ)": -0.26, "rev-vdW-DF2": -0.18, "ωB97M-V": -0.37}, {"member": "ScF₃(100) at its fivefold site", "note": "[Sc with 2 CF₃COO] + CF₃COOH → [Sc with 3 CF₃COO] + HF. By a learned potential, the surface with 3 CF₃COO on its Sc atom and 3 F fewer is metastable by about 0.8 eV. Its own record lists a doubt.", "r²SCAN+rVV10": -0.15, "HSE06-D3(BJ)": 0.14, "rev-vdW-DF2": 0.12, "RPBE": 1.06, "ωB97M-V": -0.16}, {"member": "SnF₄(001)", "note": "[Sn with 2 CF₃COO] + CF₃COOH → [Sn with 3 CF₃COO] + HF. By a learned potential, the surface with 3 CF₃COO on its Sn atom and 3 F fewer is metastable by about 0.4 eV.", "r²SCAN+rVV10": 0.25, "HSE06-D3(BJ)": 0.3, "rev-vdW-DF2": -0.07, "ωB97M-V": 0.27}, {"member": "fluorinated monoclinic HfO₂(-111), with 18.3 F per nm²", "note": "[Hf with 2 CF₃COO] + CF₃COOH → [Hf with 3 CF₃COO] + HF. It starts from a rebuilt surface, 1.19 eV below the prepared one in r²SCAN+rVV10, in which the Hf atom has already come out onto the surface, 6.3 Å from its site, and has 6 F as neighbours. An O and an F have also traded sites 8 Å from that atom, which gives 0.2 eV of that gain. With 2 CF₃COO, 1 of the surface's own O has changed site. That state's energy includes this, on which the methods can differ much. With 2 CF₃COO, the Hf atom has moved 5.9 Å from its place in the rebuilt surface. With 3 CF₃COO, 1 of the surface's own O has changed site. That state's energy includes this, on which the methods can differ much. With 3 CF₃COO, the Hf atom has moved 5.7 Å from its place in the rebuilt surface. The whole face can rebuild to a lower form. Its own record lists a doubt.", "r²SCAN+rVV10": -0.37, "HSE06-D3(BJ)": -0.21, "rev-vdW-DF2": -0.22, "ωB97M-V": -0.52}, {"member": "fluorinated monoclinic ZrO₂(-111), with 18.0 F per nm²", "note": "[Zr with 2 CF₃COO] + CF₃COOH → [Zr with 3 CF₃COO] + HF. It starts from a rebuilt surface, 0.85 eV below the prepared one in r²SCAN+rVV10, in which the Zr atom has already come out onto the surface, 6.4 Å from its site, and has 6 F as neighbours. An O and an F have also traded sites 8 Å from that atom, which gives 0.2 eV of that gain. With 2 CF₃COO, 1 of the surface's own O has changed site. That state's energy includes this, on which the methods can differ much. With 2 CF₃COO, the Zr atom has moved 6.0 Å from its place in the rebuilt surface. With 3 CF₃COO, 1 of the surface's own O has changed site. That state's energy includes this, on which the methods can differ much. With 3 CF₃COO, the Zr atom has moved 5.8 Å from its place in the rebuilt surface. The whole face can rebuild to a lower form. Its own record lists a doubt.", "r²SCAN+rVV10": -0.33, "HSE06-D3(BJ)": -0.08, "rev-vdW-DF2": -0.12, "ωB97M-V": -0.39}, {"member": "fluorinated rutile SnO₂(110), with 9.3 F per nm²", "note": "[Sn with 2 CF₃COO] + CF₃COOH → [Sn with 3 CF₃COO] + HF. With 2 CF₃COO, 2 of the surface's own O have changed site. That state's energy includes this, on which the methods can differ much. By a learned potential, the surface with 2 CF₃COO on its Sn atom and 2 F fewer is metastable by about 2.2 eV. Its own record lists a doubt.", "r²SCAN+rVV10": 0.22, "RPBE": 0.94}, {"member": "fluorinated α-Al₂O₃(0001), with 10.2 F per nm²", "note": "[Al with 2 CF₃COO] + CF₃COOH → [Al with 3 CF₃COO] + HF. It starts from a rebuilt surface, 0.97 eV below the prepared one in r²SCAN+rVV10, in which the Al atom has moved 5.5 Å and has 3 F and 3 O as neighbours. Its own record lists a doubt.", "r²SCAN+rVV10": 0.12, "HSE06-D3(BJ)": 0.23, "rev-vdW-DF2": 0.26, "RPBE": 0.99, "ωB97M-V": 0.07}, {"member": "fluorinated α-Al₂O₃(0001), with 15.3 F per nm²", "note": "[Al with 2 CF₃COO] + CF₃COOH → [Al with 3 CF₃COO] + HF. With 3 CF₃COO, the Al atom has moved 1.7 Å from its site, and is already partly removed. By a learned potential, the surface with 2 CF₃COO on its Al atom and 2 F fewer is metastable by about 0.7 eV. Its own record lists a doubt.", "r²SCAN+rVV10": -0.44, "HSE06-D3(BJ)": -0.27, "rev-vdW-DF2": -0.45, "RPBE": 0.04, "ωB97M-V": -0.5}, {"member": "fluorinated β-Ga₂O₃(010), with 11.6 F per nm²", "note": "[Ga with 2 CF₃COO] + CF₃COOH → [Ga with 3 CF₃COO] + HF. By a learned potential, the surface with 3 CF₃COO on its Ga atom and 3 F fewer is metastable by about 1.1 eV. The whole face can rebuild to a lower form.", "r²SCAN+rVV10": 0.27, "HSE06-D3(BJ)": 0.41, "rev-vdW-DF2": 0.4, "RPBE": 1.16, "ωB97M-V": 0.23}, {"member": "α-AlF₃(01-12) at its fivefold site", "note": "[Al with 2 CF₃COO] + CF₃COOH → [Al with 3 CF₃COO] + HF. By a learned potential, the surface with 3 CF₃COO on its Al atom and 3 F fewer is metastable by about 2.3 eV.", "r²SCAN+rVV10": 0.94, "HSE06-D3(BJ)": 0.93, "rev-vdW-DF2": 0.95, "RPBE": 1.23, "ωB97M-V": 0.95}, {"member": "α-AlF₃(01-12) at its sixfold site", "note": "[Al with 2 CF₃COO] + CF₃COOH → [Al with 3 CF₃COO] + HF. By a learned potential, the surface with 3 CF₃COO on its Al atom and 3 F fewer is metastable by about 2.0 eV.", "HSE06-D3(BJ)": 1.12, "rev-vdW-DF2": 0.97, "RPBE": 2.01, "ωB97M-V": 0.77}, {"member": "α-AlF₃(01-12) with one added AlF₃ unit", "note": "No reliable value was found."}, {"member": "β-ZrF₄(100)", "note": "[Zr with 2 CF₃COO] + CF₃COOH → [Zr with 3 CF₃COO] + HF.", "r²SCAN+rVV10": -0.34, "HSE06-D3(BJ)": -0.24, "rev-vdW-DF2": -0.21, "ωB97M-V": -0.39}, {"member": "β-ZrF₄(100) with one added ZrF₄ unit", "note": "[Zr with 2 CF₃COO] + CF₃COOH → [Zr with 3 CF₃COO] + HF. It starts from a rebuilt surface, 0.06 eV below the prepared one in r²SCAN+rVV10, in which the Zr atom has 6 F as neighbours. HSE06-D3(BJ), rev-vdW-DF2 and above all RPBE put the prepared surface below the rebuilt one, which shifts their values wherever only one side is rebuilt.", "r²SCAN+rVV10": -0.03, "HSE06-D3(BJ)": -0.09, "rev-vdW-DF2": -0.04, "RPBE": 0.24, "ωB97M-V": -0.08}]}, {"quantity": "the energy for the atom to leave with its ligands, in eV", "methods_and_checks": ["A model of a step in thermal atomic layer etching. Materials and reagents are varied systematically, so this pair needn't be a known or workable etch. Each value is the energy of its equation's right side less the left, so a large positive one is a very unfavourable step. What isn't in square brackets is a gas. Each gas is the one written molecule, though some would condense or form dimers, as those of Al and Ga do strongly. Plane-wave PAW DFT, with no zero-point terms. Learned potentials proposed the structures, r²SCAN+rVV10 converged them, and any other method is a single point on those. RPBE has no dispersion term, so can put a state that dispersion binds, as it does a large adsorbed molecule, far too high. This sort missed our check against the temperatures at which chlorosilanes and TiCl₄ begin to etch fluoride powders, which tests only an order. Over 17 cases, the energy of an atom's whole removal from one flat face in r²SCAN+rVV10 put 28 of 38 like pairs (74%) in the measured order, where the mark was 75% and chance gives 50%. Those cases rest on seven slabs, and no other ligand or sort of surface was tested. With two or more ligands on the atom, one search alone can miss a far lower form. "], "members": [{"member": "GaF₃(01-12) at its fivefold site", "note": "[Ga with 3 CF₃COO] → [vacancy] + Ga(CF₃COO)₃. With 3 CF₃COO, 1 of the surface's own F has gone to a new site, and that state's energy includes this, on which the methods can differ much. By a learned potential, the surface with 3 CF₃COO on its Ga atom and 3 F fewer is metastable by about 1.7 eV. In r²SCAN+rVV10 the vacancy can heal by 1.1 eV.", "r²SCAN+rVV10": 4.95, "HSE06-D3(BJ)": 3.83, "rev-vdW-DF2": 3.52, "RPBE": -0.13, "ωB97M-V": 4.82}, {"member": "HfF₄(100)", "note": "[Hf with 3 CF₃COO] → [vacancy] + HfF(CF₃COO)₃.", "r²SCAN+rVV10": 5.31, "HSE06-D3(BJ)": 4.75, "rev-vdW-DF2": 3.99, "RPBE": 0.54, "ωB97M-V": 5.43}, {"member": "InF₃(01-12)", "note": "[In with 3 CF₃COO] → [vacancy] + In(CF₃COO)₃. By a learned potential, the surface with 3 CF₃COO on its In atom and 3 F fewer is metastable by about 1.0 eV.", "r²SCAN+rVV10": 3.98, "HSE06-D3(BJ)": 3.2, "rev-vdW-DF2": 2.79, "RPBE": -0.33, "ωB97M-V": 3.89}, {"member": "LaF₃(0001)", "note": "[La with 3 CF₃COO] → [vacancy] + La(CF₃COO)₃.", "r²SCAN+rVV10": 6.9, "HSE06-D3(BJ)": 6.3, "rev-vdW-DF2": 5.71, "RPBE": 1.78, "ωB97M-V": 7.17}, {"member": "ScF₃(100) at its fivefold site", "note": "[Sc with 3 CF₃COO] → [vacancy] + Sc(CF₃COO)₃. By a learned potential, the surface with 3 CF₃COO on its Sc atom and 3 F fewer is metastable by about 0.8 eV. In r²SCAN+rVV10 the vacancy can heal by 0.5 eV. Its own record lists a doubt.", "r²SCAN+rVV10": 5.75, "HSE06-D3(BJ)": 5.79, "rev-vdW-DF2": 5.06, "RPBE": 3.09, "ωB97M-V": 5.86}, {"member": "SnF₄(001)", "note": "[Sn with 3 CF₃COO] → [vacancy] + SnF(CF₃COO)₃. By a learned potential, the surface with 3 CF₃COO on its Sn atom and 3 F fewer is metastable by about 0.4 eV.", "r²SCAN+rVV10": 3.47, "HSE06-D3(BJ)": 2.81, "rev-vdW-DF2": 2.64, "RPBE": 0.39, "ωB97M-V": 3.31}, {"member": "fluorinated monoclinic HfO₂(-111), with 18.3 F per nm²", "note": "[Hf with 3 CF₃COO] → [vacancy] + HfF(CF₃COO)₃. It starts from a rebuilt surface, 1.19 eV below the prepared one in r²SCAN+rVV10, in which the Hf atom has already come out onto the surface, 6.3 Å from its site, and has 6 F as neighbours. An O and an F have also traded sites 8 Å from that atom, which gives 0.2 eV of that gain. With 3 CF₃COO, 1 of the surface's own O has changed site. That state's energy includes this, on which the methods can differ much. With 3 CF₃COO, the Hf atom has moved 5.7 Å from its place in the rebuilt surface. The whole face can rebuild to a lower form. Its own record lists a doubt.", "r²SCAN+rVV10": 4.25, "HSE06-D3(BJ)": 3.95, "rev-vdW-DF2": 3.23, "RPBE": 0.02, "ωB97M-V": 4.46}, {"member": "fluorinated monoclinic ZrO₂(-111), with 18.0 F per nm²", "note": "[Zr with 3 CF₃COO] → [vacancy] + ZrF(CF₃COO)₃. It starts from a rebuilt surface, 0.85 eV below the prepared one in r²SCAN+rVV10, in which the Zr atom has already come out onto the surface, 6.4 Å from its site, and has 6 F as neighbours. An O and an F have also traded sites 8 Å from that atom, which gives 0.2 eV of that gain. With 3 CF₃COO, 1 of the surface's own O has changed site. That state's energy includes this, on which the methods can differ much. With 3 CF₃COO, the Zr atom has moved 5.8 Å from its place in the rebuilt surface. The whole face can rebuild to a lower form. Its own record lists a doubt.", "r²SCAN+rVV10": 4.12, "HSE06-D3(BJ)": 3.92, "rev-vdW-DF2": 3.2, "RPBE": -0.05, "ωB97M-V": 4.36}, {"member": "fluorinated rutile SnO₂(110), with 9.3 F per nm²", "note": "[Sn with 3 CF₃COO] → [vacancy] + SnF(CF₃COO)₃. By a learned potential, the surface with 3 CF₃COO on its Sn atom and 3 F fewer is metastable by about 0.7 eV. Its own record lists a doubt.", "r²SCAN+rVV10": 4.71, "HSE06-D3(BJ)": 4.43, "rev-vdW-DF2": 3.7, "RPBE": 0.77}, {"member": "fluorinated α-Al₂O₃(0001), with 10.2 F per nm²", "note": "[Al with 3 CF₃COO] → [vacancy] + Al(CF₃COO)₃. It starts from a rebuilt surface, 0.97 eV below the prepared one in r²SCAN+rVV10, in which the Al atom has moved 5.5 Å and has 3 F and 3 O as neighbours. Its own record lists a doubt.", "r²SCAN+rVV10": 5.31, "HSE06-D3(BJ)": 5.17, "rev-vdW-DF2": 4.64, "RPBE": 2.48, "ωB97M-V": 5.3}, {"member": "fluorinated α-Al₂O₃(0001), with 15.3 F per nm²", "note": "[Al with 3 CF₃COO] → [vacancy] + Al(CF₃COO)₃. With 3 CF₃COO, the Al atom has moved 1.7 Å from its site, and is already partly removed. Its own record lists a doubt.", "r²SCAN+rVV10": 3.45, "HSE06-D3(BJ)": 3.05, "rev-vdW-DF2": 2.7, "RPBE": -0.35, "ωB97M-V": 3.53}, {"member": "fluorinated β-Ga₂O₃(010), with 11.6 F per nm²", "note": "[Ga with 3 CF₃COO] → [vacancy] + Ga(CF₃COO)₃. By a learned potential, the surface with 3 CF₃COO on its Ga atom and 3 F fewer is metastable by about 1.1 eV. In r²SCAN+rVV10 the vacancy can heal by 1.2 eV. The whole face can rebuild to a lower form.", "r²SCAN+rVV10": 5.6, "HSE06-D3(BJ)": 4.87, "rev-vdW-DF2": 4.29, "RPBE": 1.03, "ωB97M-V": 5.65}, {"member": "α-AlF₃(01-12) at its fivefold site", "note": "[Al with 3 CF₃COO] → [vacancy] + Al(CF₃COO)₃. By a learned potential, the surface with 3 CF₃COO on its Al atom and 3 F fewer is metastable by about 2.3 eV. In r²SCAN+rVV10 the vacancy can heal by 0.7 eV.", "r²SCAN+rVV10": 5.52, "HSE06-D3(BJ)": 4.74, "rev-vdW-DF2": 4.46, "RPBE": 1.47, "ωB97M-V": 5.36}, {"member": "α-AlF₃(01-12) at its sixfold site", "note": "[Al with 3 CF₃COO] → [vacancy] + Al(CF₃COO)₃. By a learned potential, the surface with 3 CF₃COO on its Al atom and 3 F fewer is metastable by about 2.0 eV. In r²SCAN+rVV10 the vacancy can heal by 0.8 eV.", "r²SCAN+rVV10": 6.03, "HSE06-D3(BJ)": 5.03, "rev-vdW-DF2": 4.77, "RPBE": 1.19, "ωB97M-V": 5.88}, {"member": "α-AlF₃(01-12) with one added AlF₃ unit", "note": "No reliable value was found."}, {"member": "β-ZrF₄(100)", "note": "[Zr with 3 CF₃COO] → [vacancy] + ZrF(CF₃COO)₃.", "r²SCAN+rVV10": 4.99, "HSE06-D3(BJ)": 4.51, "rev-vdW-DF2": 3.76, "RPBE": 0.31, "ωB97M-V": 5.11}, {"member": "β-ZrF₄(100) with one added ZrF₄ unit", "note": "[Zr with 3 CF₃COO] → [vacancy] + ZrF(CF₃COO)₃. It starts from a rebuilt surface, 0.06 eV below the prepared one in r²SCAN+rVV10, in which the Zr atom has 6 F as neighbours. HSE06-D3(BJ), rev-vdW-DF2 and above all RPBE put the prepared surface below the rebuilt one, which shifts their values wherever only one side is rebuilt.", "r²SCAN+rVV10": 3.61, "HSE06-D3(BJ)": 3.15, "rev-vdW-DF2": 2.74, "RPBE": -0.05, "ωB97M-V": 3.75}], "agreement": {"margin": 0.03, "all methods but RPBE": {"on_each_member's_sign": {"agree": 16, "disagree": 0}, "on_each_pair's_order": {"agree": 108, "disagree": 10, "too_close_to_tell": 2}}, "all methods": {"on_each_member's_sign": {"agree": 10, "disagree": 5, "too_close_to_tell": 1}, "on_each_pair's_order": {"agree": 93, "disagree": 24, "too_close_to_tell": 3}}, "HSE06-D3(BJ) against r²SCAN+rVV10": {"on_each_member's_sign": {"agree": 16, "disagree": 0}, "on_each_pair's_order": {"agree": 109, "disagree": 7, "too_close_to_tell": 4}, "mean_difference": -0.528, "mean_absolute_difference_as_percent_of_the_mean_size": 10.9, "mean_absolute_difference_in_changes_between_members_as_percent_of_their_mean_size": 31.6}, "rev-vdW-DF2 against r²SCAN+rVV10": {"on_each_member's_sign": {"agree": 16, "disagree": 0}, "on_each_pair's_order": {"agree": 112, "disagree": 5, "too_close_to_tell": 3}, "mean_difference": -1.05, "mean_absolute_difference_as_percent_of_the_mean_size": 21.5, "mean_absolute_difference_in_changes_between_members_as_percent_of_their_mean_size": 24.3}, "ωB97M-V against r²SCAN+rVV10": {"on_each_member's_sign": {"agree": 15, "disagree": 0}, "on_each_pair's_order": {"agree": 101, "disagree": 1, "too_close_to_tell": 3}, "mean_difference": 0.0427, "mean_absolute_difference_as_percent_of_the_mean_size": 2.8, "mean_absolute_difference_in_changes_between_members_as_percent_of_their_mean_size": 14.6}, "RPBE against r²SCAN+rVV10": {"on_each_member's_sign": {"agree": 10, "disagree": 5, "too_close_to_tell": 1}, "on_each_pair's_order": {"agree": 95, "disagree": 21, "too_close_to_tell": 4}, "mean_difference": -4.11, "mean_absolute_difference_as_percent_of_the_mean_size": 84.4, "mean_absolute_difference_in_changes_between_members_as_percent_of_their_mean_size": 75.4}}}, {"quantity": "the energy of the whole removal from this site, in eV", "methods_and_checks": ["A model of a step in thermal atomic layer etching. Materials and reagents are varied systematically, so this pair needn't be a known or workable etch. Each value is the energy of its equation's right side less the left, so a large positive one is a very unfavourable step. What isn't in square brackets is a gas. Each gas is the one written molecule, though some would condense or form dimers, as those of Al and Ga do strongly. Plane-wave PAW DFT, with no zero-point terms. Learned potentials proposed the structures, r²SCAN+rVV10 converged them, and any other method is a single point on those. RPBE has no dispersion term, so can put a state that dispersion binds, as it does a large adsorbed molecule, far too high. This sort missed our check against the temperatures at which chlorosilanes and TiCl₄ begin to etch fluoride powders, which tests only an order. Over 17 cases, the energy of an atom's whole removal from one flat face in r²SCAN+rVV10 put 28 of 38 like pairs (74%) in the measured order, where the mark was 75% and chance gives 50%. Those cases rest on seven slabs, and no other ligand or sort of surface was tested. With two or more ligands on the atom, one search alone can miss a far lower form. "], "members": [{"member": "GaF₃(01-12) at its fivefold site", "note": "[surface] + 3 CF₃COOH → [vacancy] + Ga(CF₃COO)₃ + 3 HF. In r²SCAN+rVV10 the vacancy can heal by 1.1 eV.", "r²SCAN+rVV10": 4.2, "HSE06-D3(BJ)": 3.8, "rev-vdW-DF2": 3.37, "RPBE": 2.34, "ωB97M-V": 4.08}, {"member": "HfF₄(100)", "note": "[surface] + 3 CF₃COOH → [vacancy] + HfF(CF₃COO)₃ + 3 HF.", "r²SCAN+rVV10": 4.09, "HSE06-D3(BJ)": 3.76, "rev-vdW-DF2": 3.36, "RPBE": 2.04, "ωB97M-V": 4.07}, {"member": "InF₃(01-12)", "note": "[surface] + 3 CF₃COOH → [vacancy] + In(CF₃COO)₃ + 3 HF.", "r²SCAN+rVV10": 3.46, "HSE06-D3(BJ)": 3.14, "rev-vdW-DF2": 2.69, "RPBE": 1.76, "ωB97M-V": 3.38}, {"member": "LaF₃(0001)", "note": "[surface] + 3 CF₃COOH → [vacancy] + La(CF₃COO)₃ + 3 HF.", "r²SCAN+rVV10": 5.94, "HSE06-D3(BJ)": 5.43, "rev-vdW-DF2": 5.12, "RPBE": 3.17, "ωB97M-V": 6.02}, {"member": "ScF₃(100) at its fivefold site", "note": "[surface] + 3 CF₃COOH → [vacancy] + Sc(CF₃COO)₃ + 3 HF. In r²SCAN+rVV10 the vacancy can heal by 0.5 eV. Its own record lists a doubt.", "r²SCAN+rVV10": 4.65, "HSE06-D3(BJ)": 5.15, "rev-vdW-DF2": 4.61, "RPBE": 4.8, "ωB97M-V": 4.68}, {"member": "SnF₄(001)", "note": "[surface] + 3 CF₃COOH → [vacancy] + SnF(CF₃COO)₃ + 3 HF.", "r²SCAN+rVV10": 4.18, "HSE06-D3(BJ)": 3.85, "rev-vdW-DF2": 3.05, "RPBE": 1.79, "ωB97M-V": 4.05}, {"member": "fluorinated monoclinic HfO₂(-111), with 18.3 F per nm²", "note": "[surface] + 3 CF₃COOH → [vacancy] + HfF(CF₃COO)₃ + 3 HF. It starts from a rebuilt surface, 1.19 eV below the prepared one in r²SCAN+rVV10, in which the Hf atom has already come out onto the surface, 6.3 Å from its site, and has 6 F as neighbours. An O and an F have also traded sites 8 Å from that atom, which gives 0.2 eV of that gain. The whole face can rebuild to a lower form. Its own record lists a doubt.", "r²SCAN+rVV10": 3.22, "HSE06-D3(BJ)": 3.12, "rev-vdW-DF2": 2.85, "RPBE": 2.26, "ωB97M-V": 3.25}, {"member": "fluorinated monoclinic ZrO₂(-111), with 18.0 F per nm²", "note": "[surface] + 3 CF₃COOH → [vacancy] + ZrF(CF₃COO)₃ + 3 HF. It starts from a rebuilt surface, 0.85 eV below the prepared one in r²SCAN+rVV10, in which the Zr atom has already come out onto the surface, 6.4 Å from its site, and has 6 F as neighbours. An O and an F have also traded sites 8 Å from that atom, which gives 0.2 eV of that gain. The whole face can rebuild to a lower form. Its own record lists a doubt.", "r²SCAN+rVV10": 3.2, "HSE06-D3(BJ)": 3.11, "rev-vdW-DF2": 2.84, "RPBE": 2.22, "ωB97M-V": 3.23}, {"member": "fluorinated rutile SnO₂(110), with 9.3 F per nm²", "note": "[surface] + 3 CF₃COOH → [vacancy] + SnF(CF₃COO)₃ + 3 HF. Its own record lists a doubt.", "r²SCAN+rVV10": 5.58, "HSE06-D3(BJ)": 5.55, "rev-vdW-DF2": 4.46, "RPBE": 2.99, "ωB97M-V": 5.74}, {"member": "fluorinated α-Al₂O₃(0001), with 10.2 F per nm²", "note": "[surface] + 3 CF₃COOH → [vacancy] + Al(CF₃COO)₃ + 3 HF. It starts from a rebuilt surface, 0.97 eV below the prepared one in r²SCAN+rVV10, in which the Al atom has moved 5.5 Å and has 3 F and 3 O as neighbours. Its own record lists a doubt.", "r²SCAN+rVV10": 4.38, "HSE06-D3(BJ)": 4.25, "rev-vdW-DF2": 4.01, "RPBE": 3.34, "ωB97M-V": 4.26}, {"member": "fluorinated α-Al₂O₃(0001), with 15.3 F per nm²", "note": "[surface] + 3 CF₃COOH → [vacancy] + Al(CF₃COO)₃ + 3 HF. Its own record lists a doubt.", "r²SCAN+rVV10": 4.78, "HSE06-D3(BJ)": 4.56, "rev-vdW-DF2": 4.13, "RPBE": 2.92, "ωB97M-V": 4.62}, {"member": "fluorinated β-Ga₂O₃(010), with 11.6 F per nm²", "note": "[surface] + 3 CF₃COOH → [vacancy] + Ga(CF₃COO)₃ + 3 HF. In r²SCAN+rVV10 the vacancy can heal by 1.2 eV. The whole face can rebuild to a lower form.", "r²SCAN+rVV10": 4.41, "HSE06-D3(BJ)": 3.92, "rev-vdW-DF2": 3.62, "RPBE": 2.26, "ωB97M-V": 4.43}, {"member": "α-AlF₃(01-12) at its fivefold site", "note": "[surface] + 3 CF₃COOH → [vacancy] + Al(CF₃COO)₃ + 3 HF. In r²SCAN+rVV10 the vacancy can heal by 0.7 eV.", "r²SCAN+rVV10": 5.62, "HSE06-D3(BJ)": 5.19, "rev-vdW-DF2": 4.88, "RPBE": 3.71, "ωB97M-V": 5.42}, {"member": "α-AlF₃(01-12) at its sixfold site", "note": "[surface] + 3 CF₃COOH → [vacancy] + Al(CF₃COO)₃ + 3 HF. In r²SCAN+rVV10 the vacancy can heal by 0.8 eV.", "r²SCAN+rVV10": 5.68, "HSE06-D3(BJ)": 5.26, "rev-vdW-DF2": 4.93, "RPBE": 3.79, "ωB97M-V": 5.48}, {"member": "α-AlF₃(01-12) with one added AlF₃ unit", "note": "[surface] + 3 CF₃COOH → [vacancy] + Al(CF₃COO)₃ + 3 HF.", "r²SCAN+rVV10": 3.44, "HSE06-D3(BJ)": 3.15, "rev-vdW-DF2": 2.97, "RPBE": 2.29, "ωB97M-V": 3.27}, {"member": "β-ZrF₄(100)", "note": "[surface] + 3 CF₃COOH → [vacancy] + ZrF(CF₃COO)₃ + 3 HF.", "r²SCAN+rVV10": 3.99, "HSE06-D3(BJ)": 3.74, "rev-vdW-DF2": 3.31, "RPBE": 1.98, "ωB97M-V": 4.01}, {"member": "β-ZrF₄(100) with one added ZrF₄ unit", "note": "[surface] + 3 CF₃COOH → [vacancy] + ZrF(CF₃COO)₃ + 3 HF. It starts from a rebuilt surface, 0.06 eV below the prepared one in r²SCAN+rVV10, in which the Zr atom has 6 F as neighbours. HSE06-D3(BJ), rev-vdW-DF2 and above all RPBE put the prepared surface below the rebuilt one, which shifts their values wherever only one side is rebuilt.", "r²SCAN+rVV10": 2.64, "HSE06-D3(BJ)": 2.18, "rev-vdW-DF2": 1.96, "ωB97M-V": 2.64}]}, {"quantity": "the energy of the whole removal from the bulk crystal, in eV", "methods_and_checks": ["A model of a step in thermal atomic layer etching. Materials and reagents are varied systematically, so this pair needn't be a known or workable etch. Each value is the energy of its equation's right side less the left, so a large positive one is a very unfavourable step. What isn't in square brackets is a gas. Each gas is the one written molecule, though some would condense or form dimers, as those of Al and Ga do strongly. Plane-wave PAW DFT, with no zero-point terms. Learned potentials proposed the structures, r²SCAN+rVV10 converged them, and any other method is a single point on those. RPBE has no dispersion term, so can put a state that dispersion binds, as it does a large adsorbed molecule, far too high. This sort missed our check against the temperatures at which chlorosilanes and TiCl₄ begin to etch fluoride powders, which tests only an order. Over 17 cases, the energy of an atom's whole removal from one flat face in r²SCAN+rVV10 put 28 of 38 like pairs (74%) in the measured order, where the mark was 75% and chance gives 50%. Those cases rest on seven slabs, and no other ligand or sort of surface was tested. With two or more ligands on the atom, one search alone can miss a far lower form. "], "members": [{"member": "GaF₃(01-12) at its fivefold site", "note": "[Ga's share of the crystal] + 3 CF₃COOH → Ga(CF₃COO)₃ + 3 HF. It doesn't depend on the face.", "r²SCAN+rVV10": 2.37, "HSE06-D3(BJ)": 2.1, "rev-vdW-DF2": 1.85, "RPBE": 1.19, "ωB97M-V": 2.28}, {"member": "HfF₄(100)", "note": "[Hf's share of the crystal] + 3 CF₃COOH → HfF(CF₃COO)₃ + 3 HF. It doesn't depend on the face.", "r²SCAN+rVV10": 3.17, "HSE06-D3(BJ)": 2.92, "rev-vdW-DF2": 2.64, "RPBE": 1.72, "ωB97M-V": 3.15}, {"member": "InF₃(01-12)", "note": "[In's share of the crystal] + 3 CF₃COOH → In(CF₃COO)₃ + 3 HF. It doesn't depend on the face.", "r²SCAN+rVV10": 2.27, "HSE06-D3(BJ)": 2.06, "rev-vdW-DF2": 1.78, "RPBE": 1.21, "ωB97M-V": 2.21}, {"member": "LaF₃(0001)", "note": "[La's share of the crystal] + 3 CF₃COOH → La(CF₃COO)₃ + 3 HF. It doesn't depend on the face.", "r²SCAN+rVV10": 4.2, "HSE06-D3(BJ)": 3.97, "rev-vdW-DF2": 3.73, "RPBE": 2.51, "ωB97M-V": 4.26}, {"member": "ScF₃(100) at its fivefold site", "note": "[Sc's share of the crystal] + 3 CF₃COOH → Sc(CF₃COO)₃ + 3 HF. It doesn't depend on the face. Its own record lists a doubt.", "r²SCAN+rVV10": 3.37, "HSE06-D3(BJ)": 3.32, "rev-vdW-DF2": 3.1, "RPBE": 2.7, "ωB97M-V": 3.38}, {"member": "SnF₄(001)", "note": "[Sn's share of the crystal] + 3 CF₃COOH → SnF(CF₃COO)₃ + 3 HF. It doesn't depend on the face.", "r²SCAN+rVV10": 1.75, "HSE06-D3(BJ)": 1.56, "rev-vdW-DF2": 1.24, "RPBE": 0.62, "ωB97M-V": 1.72}, {"member": "α-AlF₃(01-12) at its fivefold site", "note": "[Al's share of the crystal] + 3 CF₃COOH → Al(CF₃COO)₃ + 3 HF. It doesn't depend on the face.", "r²SCAN+rVV10": 3.35, "HSE06-D3(BJ)": 3.1, "rev-vdW-DF2": 2.95, "RPBE": 2.29, "ωB97M-V": 3.21}, {"member": "α-AlF₃(01-12) at its sixfold site", "note": "[Al's share of the crystal] + 3 CF₃COOH → Al(CF₃COO)₃ + 3 HF. It doesn't depend on the face.", "r²SCAN+rVV10": 3.35, "HSE06-D3(BJ)": 3.1, "rev-vdW-DF2": 2.95, "RPBE": 2.29, "ωB97M-V": 3.21}, {"member": "α-AlF₃(01-12) with one added AlF₃ unit", "note": "[Al's share of the crystal] + 3 CF₃COOH → Al(CF₃COO)₃ + 3 HF. It doesn't depend on the face.", "r²SCAN+rVV10": 3.35, "HSE06-D3(BJ)": 3.1, "rev-vdW-DF2": 2.95, "RPBE": 2.29, "ωB97M-V": 3.21}, {"member": "β-ZrF₄(100)", "note": "[Zr's share of the crystal] + 3 CF₃COOH → ZrF(CF₃COO)₃ + 3 HF. It doesn't depend on the face.", "r²SCAN+rVV10": 3.13, "HSE06-D3(BJ)": 2.93, "rev-vdW-DF2": 2.63, "RPBE": 1.7, "ωB97M-V": 3.14}, {"member": "β-ZrF₄(100) with one added ZrF₄ unit", "note": "[Zr's share of the crystal] + 3 CF₃COOH → ZrF(CF₃COO)₃ + 3 HF. It doesn't depend on the face.", "r²SCAN+rVV10": 3.13, "HSE06-D3(BJ)": 2.93, "rev-vdW-DF2": 2.63, "RPBE": 1.7, "ωB97M-V": 3.14}], "agreement": {"margin": 0.03, "all methods but RPBE": {"on_each_member's_sign": {"agree": 11, "disagree": 0}, "on_each_pair's_order": {"agree": 46, "disagree": 0, "too_close_to_tell": 9}}, "all methods": {"on_each_member's_sign": {"agree": 11, "disagree": 0}, "on_each_pair's_order": {"agree": 44, "disagree": 1, "too_close_to_tell": 10}}, "HSE06-D3(BJ) against r²SCAN+rVV10": {"on_each_member's_sign": {"agree": 11, "disagree": 0}, "on_each_pair's_order": {"agree": 46, "disagree": 0, "too_close_to_tell": 9}, "mean_difference": -0.214, "mean_absolute_difference_as_percent_of_the_mean_size": 7.0, "mean_absolute_difference_in_changes_between_members_as_percent_of_their_mean_size": 8.0}, "rev-vdW-DF2 against r²SCAN+rVV10": {"on_each_member's_sign": {"agree": 11, "disagree": 0}, "on_each_pair's_order": {"agree": 46, "disagree": 0, "too_close_to_tell": 9}, "mean_difference": -0.454, "mean_absolute_difference_as_percent_of_the_mean_size": 14.9, "mean_absolute_difference_in_changes_between_members_as_percent_of_their_mean_size": 11.6}, "ωB97M-V against r²SCAN+rVV10": {"on_each_member's_sign": {"agree": 11, "disagree": 0}, "on_each_pair's_order": {"agree": 46, "disagree": 0, "too_close_to_tell": 9}, "mean_difference": -0.0482, "mean_absolute_difference_as_percent_of_the_mean_size": 2.1, "mean_absolute_difference_in_changes_between_members_as_percent_of_their_mean_size": 11.3}, "RPBE against r²SCAN+rVV10": {"on_each_member's_sign": {"agree": 11, "disagree": 0}, "on_each_pair's_order": {"agree": 44, "disagree": 1, "too_close_to_tell": 10}, "mean_difference": -1.2, "mean_absolute_difference_as_percent_of_the_mean_size": 39.5, "mean_absolute_difference_in_changes_between_members_as_percent_of_their_mean_size": 42.6}}}]}